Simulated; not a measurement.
{"material": "Ag(001) on LiAlO₂(100) (γ-LiAlO₂ structure)", "family": "metal films on oxides and halides", "design": {"metal": "Ag(001)", "substrate": "LiAlO2(100)"}, "interface": "Ag(001) on LiAlO₂(100) (γ-LiAlO₂ structure)", "metal_structure": "fcc", "model": "A clean film on a clean face, at 0 K. It is strained to a common cell with at least six of its atoms to a layer, and never to a smaller one or a multiple of that, even where the two lattices match, so it usually meets the face at many different sites. The work of adhesion is the work to part them, or twice the metal's surface energy if that is less. The contact angle follows from it by the Young–Dupré equation.", "method": "r²SCAN+rVV10 with PAW, in the DFT code. The learned potential PET-MAD searched for the face's reconstruction and the film's placing, and DFT relaxed the lowest that it found, with the ceramic's lower half held and the film's outer layers rigid. There is no dipole correction. The search had left different reconstructions on the slab's top and its underside, and the film was laid on each. The first is the top's, and the second is the underside's, copied to the top. The work is counted from the more stable interface, which is the first, to the lower of the two bare slabs and of the two free films. The structures, the distances and the work before the sides relax are that interface's. The ceramic's surface energy is that of a slab with the lower of those two reconstructions on both sides, by r²SCAN+rVV10, with its own PAW datasets and a smooth cutoff centred on 540 eV. Each material's crystal, the ceramic's surface energy and the metal's were calculated once beforehand, and aren't among this design's timed runs. The crystals are from the DFT code, and a surface energy whose method isn't given above is from the DFT code.", "check_against_measurements": {"summary": "The work of adhesion was compared with published wetting, mostly read at second hand (Harding 1970, Ogino 1973, Li 1992, Gladkikh 2015, and others). Nearly all is of liquid drops, whose works were divided by 0.78, the median ratio of the liquids' measured tensions to the calculated surface energies. On 46 pairs, changes were 0.73 J/m² off, against 0.84 for predicting none, but changes of substrate alone were no better than predicting none, and Fe, Co and Ni on silica came out about 1 J/m² too low. So the least change is supported only for a change of metal. A single contact angle, fitted to all pairs, does better, at 0.60. Pairs that reacted in the laboratory were left out, though some are allowed here, such as Ti on MgO. The angle was not scored, and the height and the barrier are unchecked. Three pairs that were found later, on Y₂O₃ and BaTiO₃, were missed by 0.4 to 0.6 J/m², and leave those figures nearly as they are. Only 16 of the listed crystals were compared, so the rest are unchecked, as are films of Sb, Bi and compounds.", "properties": {"work of adhesion": {"bar": "missed, with an error in a change of 0.73 J/m² where at most 0.45 was allowed, and 73% of signs right where 80% were needed", "least_change_taken_as_resolved": "0.8 J/m²"}}, "failed": {"a work of adhesion's change between two substrates": "an error in a change of 0.68 J/m², against a bar of 0.45 and 0.60 for predicting no change"}}, "caution": "Some of these results are doubtful; see the notes after them.", "work_of_adhesion_J_per_m2": 0.51, "work_to_part_J_per_m2": 0.51, "work_to_part_before_sides_relax_J_per_m2": 0.53, "work_to_part_by_PET_MAD_J_per_m2": 0.26, "given_back_as_sides_relax_J_per_m2": null, "contact_angle_degrees": 127, "metal_surface_energy_J_per_m2": 1.29, "ceramic_surface_energy_mean_of_both_faces_J_per_m2": 1.15, "first_layer_above_highest_ceramic_atom_angstrom": 2.59, "first_layer_to_nearest_ceramic_atom": {"Ag–O": {"least_angstrom": 2.74, "mean_angstrom": 3.18, "film_atoms": 12, "film_atoms_near_the_least": 4, "near_means_within_angstrom": 0.35}, "Ag–Al": {"least_angstrom": 3.27, "mean_angstrom": 3.71, "film_atoms": 12, "film_atoms_near_the_least": 7, "near_means_within_angstrom": 0.35}, "Ag–Li": {"least_angstrom": 2.79, "mean_angstrom": 3.17, "film_atoms": 12, "film_atoms_near_the_least": 9, "near_means_within_angstrom": 0.35}}, "in_the_top_angstrom_of_a_cell_of_the_bare_face": "2 Li, 4 O and 2 Al, for the reconstruction under the film", "area_angstrom2": 96.2, "film_principal_strains": [0.0263, -0.0598], "angle_as_laid_between_film_shortest_in_plane_bond_and_face_shortest_repeat_degrees": 22.0, "k_mesh": [4, 2, 1], "electron_barrier_with_HSE06_edges_eV": 2.41, "ceramic_HSE06_gap_on_its_mesh_eV": 6.6, "barrier_range_over_the_middle_atoms_eV": 1.41, "barrier_definition": "The bulk's HSE06 conduction edge, lined up on the electrostatic potential at the slab's middle atoms, less the slab's r²SCAN+rVV10 Fermi level. The range is the span of those atoms' line-ups. That span is between single sites of a thin, relaxed slab, and isn't the mean's error. In 173 test designs the innermost atoms alone moved the mean by at most about 0.25 eV.", "crystals": ["LiAlO₂ is indexed in P41212, with a = 5.143 Å, c = 6.233 Å, as DFT relaxed it. It started from the Crystallography Open Database's entry 4002659, which PET-MAD relaxed first."], "structure_relaxed_by_PET_MAD": {"cell_angstrom": [[0.0, 6.233, 0.0], [-15.428, 0.0, 0.0], [0.0, 0.0, 28.178]], "elements": ["O", "O", "O", "Al", "Al", "Al", "Li", "Li", "Li", "O", "O", "O", "O", "O", "O", "Li", "Li", "Li", "Al", "Al", "Al", "O", "O", "O", "O", "O", "O", "Al", "Al", "Al", "Li", "Li", "Li", "O", "O", "O", "O", "O", "O", "Li", "Li", "Li", "Al", "Al", "Al", "O", "O", "O", "O", "O", "O", "Al", "Al", "Al", "Li", "Li", "Li", "O", "O", "O", "O", "O", "O", "Li", "Li", "Li", "Al", "Al", "Al", "O", "O", "O", "O", "O", "O", "Al", "Al", "Al", "Li", "Li", "Li", "O", "O", "O", "O", "O", "O", "Li", "Li", "Li", "Al", "Al", "Al", "O", "O", "O", "Ag", "Ag", "Ag", "Ag", "Ag", "Ag", "Ag", "Ag", "Ag", "Ag", "Ag", "Ag", "Ag", "Ag", "Ag", "Ag", "Ag", "Ag", "Ag", "Ag", "Ag", "Ag", "Ag", "Ag", "Ag", "Ag", "Ag", "Ag", "Ag", "Ag", "Ag", "Ag", "Ag", "Ag", "Ag", "Ag", "Ag", "Ag", "Ag", "Ag", "Ag", "Ag", "Ag", "Ag", "Ag", "Ag", "Ag", "Ag"], "positions_angstrom": [[-6.729, 4.711, 5.5], [-1.586, 4.711, 5.5], [-11.872, 4.711, 5.5], [-8.494, 1.472, 5.856], [-3.351, 1.472, 5.856], [-13.637, 1.472, 5.856], [-8.514, 4.626, 5.553], [-3.371, 4.626, 5.553], [-13.657, 4.626, 5.553], [-6.823, 1.396, 5.662], [-1.681, 1.396, 5.662], [-11.966, 1.396, 5.662], [-9.425, 0.061, 5.994], [-4.282, 0.061, 5.994], [-14.568, 0.061, 5.994], [-6.071, 3.12, 5.992], [-0.928, 3.12, 5.992], [-11.214, 3.12, 5.992], [-6.055, 6.111, 6.153], [-0.912, 6.111, 6.153], [-11.198, 6.111, 6.153], [-9.229, 2.955, 6.252], [-4.086, 2.955, 6.252], [-14.372, 2.955, 6.252], [-6.168, 6.112, 7.959], [-1.026, 6.112, 7.959], [-11.311, 6.112, 7.959], [-9.43, 3.137, 8.02], [-4.287, 3.137, 8.02], [-14.573, 3.137, 8.02], [-9.396, 6.19, 8.099], [-4.254, 6.19, 8.099], [-14.539, 6.19, 8.099], [-6.012, 3.225, 8.186], [-0.87, 3.225, 8.186], [-11.155, 3.225, 8.186], [-8.567, 4.545, 8.563], [-3.424, 4.545, 8.563], [-13.71, 4.545, 8.563], [-6.755, 1.558, 8.671], [-1.612, 1.558, 8.671], [-11.898, 1.558, 8.671], [-6.813, 4.675, 8.729], [-1.671, 4.675, 8.729], [-11.956, 4.675, 8.729], [-8.781, 1.688, 8.777], [-3.638, 1.688, 8.777], [-13.924, 1.688, 8.777], [-6.652, 4.841, 10.497], [-1.51, 4.828, 10.5], [-11.81, 4.815, 10.499], [-8.603, 1.616, 10.536], [-3.453, 1.624, 10.54], [-13.75, 1.604, 10.541], [-8.639, 4.656, 10.597], [-3.495, 4.676, 10.606], [-13.793, 4.643, 10.607], [-6.862, 1.461, 10.696], [-1.714, 1.444, 10.699], [-12.01, 1.44, 10.695], [-9.399, 0.145, 11.203], [-4.25, 0.172, 11.244], [-14.534, 0.142, 11.245], [-6.126, 3.163, 11.356], [-1.009, 3.139, 11.38], [-11.276, 3.125, 11.358], [-6.077, 6.268, 11.301], [-0.933, 6.252, 11.308], [-11.221, 6.244, 11.283], [-9.258, 3.029, 11.301], [-4.065, 3.044, 11.327], [-14.386, 3.009, 11.338], [-6.018, 6.241, 13.07], [-0.866, 6.202, 13.078], [-11.147, 6.175, 13.048], [-9.394, 3.1, 13.101], [-4.26, 3.156, 13.119], [-14.555, 3.084, 13.134], [-11.944, 1.527, 13.746], [-6.816, 1.64, 13.709], [-1.697, 1.564, 13.788], [-5.972, 3.18, 13.29], [-0.84, 3.1, 13.35], [-11.101, 3.075, 13.35], [-8.691, 4.689, 13.514], [-3.538, 4.737, 13.557], [-13.842, 4.669, 13.565], [-6.844, 4.684, 13.766], [-1.67, 4.645, 13.806], [-11.967, 4.603, 13.738], [-9.37, 6.24, 13.12], [-4.248, 6.28, 13.169], [-14.52, 6.228, 13.171], [-8.681, 1.532, 13.6], [-3.59, 1.583, 13.692], [-13.835, 1.523, 13.682], [-13.328, 7.722, 16.342], [-11.921, 5.197, 16.483], [-10.742, 8.797, 16.31], [-15.868, 6.626, 16.439], [-14.474, 10.377, 16.343], [-19.582, 8.139, 16.31], [-18.39, 5.532, 16.392], [-17.003, 9.244, 16.39], [-22.166, 7.111, 16.479], [-20.943, 4.482, 16.397], [-24.771, 6.162, 16.416], [-23.535, 9.717, 16.418], [-12.605, 9.518, 18.473], [-11.298, 6.984, 18.49], [-10.021, 4.305, 18.491], [-15.152, 8.483, 18.486], [-13.872, 5.899, 18.508], [-18.997, 9.973, 18.478], [-17.725, 7.416, 18.491], [-16.436, 4.813, 18.515], [-21.557, 8.957, 18.506], [-20.269, 6.354, 18.492], [-24.147, 7.945, 18.508], [-22.863, 5.312, 18.514], [-13.222, 7.68, 20.64], [-11.936, 5.083, 20.64], [-10.651, 8.719, 20.64], [-15.793, 6.641, 20.64], [-14.508, 10.277, 20.64], [-19.65, 8.2, 20.64], [-18.365, 5.602, 20.64], [-17.079, 9.238, 20.64], [-22.222, 7.161, 20.64], [-20.936, 4.564, 20.64], [-24.793, 6.122, 20.64], [-23.508, 9.758, 20.64], [-12.579, 9.498, 22.678], [-11.294, 6.901, 22.678], [-10.008, 4.304, 22.678], [-15.151, 8.459, 22.678], [-13.865, 5.862, 22.678], [-19.008, 10.018, 22.678], [-17.722, 7.42, 22.678], [-16.436, 4.824, 22.678], [-21.579, 8.979, 22.678], [-20.293, 6.382, 22.678], [-24.15, 7.94, 22.678], [-22.865, 5.343, 22.678]]}, "structure_relaxed_by_DFT": {"cell_angstrom": [[0.0, 6.233, 0.0], [-15.428, 0.0, 0.0], [0.0, 0.0, 28.178]], "elements": ["O", "O", "O", "Al", "Al", "Al", "Li", "Li", "Li", "O", "O", "O", "O", "O", "O", "Li", "Li", "Li", "Al", "Al", "Al", "O", "O", "O", "O", "O", "O", "Al", "Al", "Al", "Li", "Li", "Li", "O", "O", "O", "O", "O", "O", "Li", "Li", "Li", "Al", "Al", "Al", "O", "O", "O", "O", "O", "O", "Al", "Al", "Al", "Li", "Li", "Li", "O", "O", "O", "O", "O", "O", "Li", "Li", "Li", "Al", "Al", "Al", "O", "O", "O", "O", "O", "O", "Al", "Al", "Al", "Li", "Li", "Li", "O", "O", "O", "O", "O", "O", "Li", "Li", "Li", "Al", "Al", "Al", "O", "O", "O", "Ag", "Ag", "Ag", "Ag", "Ag", "Ag", "Ag", "Ag", "Ag", "Ag", "Ag", "Ag", "Ag", "Ag", "Ag", "Ag", "Ag", "Ag", "Ag", "Ag", "Ag", "Ag", "Ag", "Ag", "Ag", "Ag", "Ag", "Ag", "Ag", "Ag", "Ag", "Ag", "Ag", "Ag", "Ag", "Ag", "Ag", "Ag", "Ag", "Ag", "Ag", "Ag", "Ag", "Ag", "Ag", "Ag", "Ag", "Ag"], "positions_angstrom": [[-6.729, 4.711, 5.5], [-1.586, 4.711, 5.5], [-11.872, 4.711, 5.5], [-8.494, 1.472, 5.856], [-3.351, 1.472, 5.856], [-13.637, 1.472, 5.856], [-8.514, 4.626, 5.553], [-3.371, 4.626, 5.553], [-13.657, 4.626, 5.553], [-6.823, 1.396, 5.662], [-1.681, 1.396, 5.662], [-11.966, 1.396, 5.662], [-9.425, 0.061, 5.994], [-4.282, 0.061, 5.994], [-14.568, 0.061, 5.994], [-6.071, 3.12, 5.992], [-0.928, 3.12, 5.992], [-11.214, 3.12, 5.992], [-6.055, 6.111, 6.153], [-0.912, 6.111, 6.153], [-11.198, 6.111, 6.153], [-9.229, 2.955, 6.252], [-4.086, 2.955, 6.252], [-14.372, 2.955, 6.252], [-6.168, 6.112, 7.959], [-1.026, 6.112, 7.959], [-11.311, 6.112, 7.959], [-9.43, 3.137, 8.02], [-4.287, 3.137, 8.02], [-14.573, 3.137, 8.02], [-9.396, 6.19, 8.099], [-4.254, 6.19, 8.099], [-14.539, 6.19, 8.099], [-6.012, 3.225, 8.186], [-0.87, 3.225, 8.186], [-11.155, 3.225, 8.186], [-8.567, 4.545, 8.563], [-3.424, 4.545, 8.563], [-13.71, 4.545, 8.563], [-6.755, 1.558, 8.671], [-1.612, 1.558, 8.671], [-11.898, 1.558, 8.671], [-6.813, 4.675, 8.729], [-1.671, 4.675, 8.729], [-11.956, 4.675, 8.729], [-8.781, 1.688, 8.777], [-3.638, 1.688, 8.777], [-13.924, 1.688, 8.777], [-6.649, 4.842, 10.49], [-1.507, 4.831, 10.494], [-11.807, 4.82, 10.492], [-8.6, 1.614, 10.541], [-3.45, 1.62, 10.543], [-13.745, 1.603, 10.546], [-8.634, 4.661, 10.618], [-3.489, 4.675, 10.626], [-13.785, 4.643, 10.627], [-6.856, 1.453, 10.671], [-1.709, 1.438, 10.677], [-12.004, 1.435, 10.669], [-9.397, 0.148, 11.207], [-4.248, 0.17, 11.237], [-14.53, 0.142, 11.244], [-6.132, 3.156, 11.354], [-1.011, 3.138, 11.387], [-11.281, 3.128, 11.36], [-6.075, 6.268, 11.302], [-0.93, 6.253, 11.311], [-11.218, 6.248, 11.287], [-9.246, 3.034, 11.285], [-4.065, 3.041, 11.311], [-14.381, 3.01, 11.329], [-6.019, 6.239, 13.065], [-0.869, 6.205, 13.075], [-11.156, 6.184, 13.048], [-9.401, 3.106, 13.089], [-4.26, 3.15, 13.109], [-14.557, 3.085, 13.131], [-11.944, 1.547, 13.754], [-6.816, 1.638, 13.732], [-1.69, 1.566, 13.808], [-5.974, 3.172, 13.264], [-0.844, 3.102, 13.321], [-11.113, 3.086, 13.288], [-8.693, 4.689, 13.502], [-3.54, 4.731, 13.529], [-13.847, 4.669, 13.556], [-6.84, 4.676, 13.772], [-1.672, 4.643, 13.81], [-11.969, 4.605, 13.745], [-9.38, 6.244, 13.143], [-4.25, 6.278, 13.174], [-14.524, 6.23, 13.182], [-8.688, 1.544, 13.591], [-3.587, 1.582, 13.678], [-13.837, 1.527, 13.674], [-13.276, 7.696, 16.359], [-11.922, 5.139, 16.485], [-10.682, 8.74, 16.358], [-15.834, 6.636, 16.424], [-14.491, 10.347, 16.358], [-19.618, 8.165, 16.324], [-18.369, 5.558, 16.398], [-17.034, 9.247, 16.398], [-22.2, 7.123, 16.47], [-20.931, 4.531, 16.418], [-24.789, 6.139, 16.412], [-23.509, 9.755, 16.405], [-12.594, 9.5, 18.457], [-11.298, 6.944, 18.477], [-10.012, 4.301, 18.474], [-15.148, 8.479, 18.459], [-13.874, 5.883, 18.482], [-19.003, 9.987, 18.459], [-17.723, 7.424, 18.461], [-16.438, 4.819, 18.481], [-21.565, 8.964, 18.474], [-20.274, 6.371, 18.469], [-24.154, 7.953, 18.468], [-22.866, 5.325, 18.492], [-13.222, 7.683, 20.571], [-11.936, 5.086, 20.571], [-10.651, 8.722, 20.571], [-15.793, 6.644, 20.571], [-14.508, 10.28, 20.571], [-19.65, 8.202, 20.571], [-18.365, 5.605, 20.571], [-17.079, 9.241, 20.571], [-22.222, 7.164, 20.571], [-20.936, 4.567, 20.571], [-24.793, 6.125, 20.571], [-23.507, 9.761, 20.571], [-12.579, 9.501, 22.609], [-11.293, 6.904, 22.609], [-10.008, 4.307, 22.609], [-15.15, 8.462, 22.609], [-13.865, 5.865, 22.609], [-19.008, 10.02, 22.609], [-17.722, 7.423, 22.609], [-16.436, 4.826, 22.609], [-21.579, 8.982, 22.609], [-20.293, 6.385, 22.609], [-24.15, 7.943, 22.609], [-22.864, 5.346, 22.609]]}, "notes_on_the_results": {"warnings": ["The interface on the other reconstruction lies within 0.1 J/m² of this one, which is too near to tell which would form. It has a height of 2.22 Å. It has a barrier of 2.99 eV.", "The face's reconstructions come from short searches, so the film or the bare face may prefer yet another."], "why_null": "given_back_as_sides_relax_J_per_m2 wasn't calculated for the slabs that give the work to part."}, "run_times": ["search of a film's placings with PET-MAD (144 atoms): 82 s on 16 vCPUs (AMD EPYC).", "r²SCAN+rVV10 relaxation of a slab, 5 runs (48 to 144 atoms): 67 to 227 s each on 16 vCPUs (AMD EPYC, Intel Xeon).", "r²SCAN+rVV10 single point of a bare slab, 2 runs (96 atoms): 35 to 61 s each on 16 vCPUs (Intel Xeon).", "r²SCAN+rVV10 single point of a bare film in the DFT code, 2 runs (48 atoms): 50 to 74 s each on 16 vCPUs (Intel Xeon).", "r²SCAN+rVV10 single point of a joined cell, 2 runs (144 atoms): 78 to 108 s each on 16 vCPUs (AMD EPYC, Intel Xeon).", "r²SCAN+rVV10 single point of a crystal (16 atoms): 6 s on 16 vCPUs (Intel Xeon).", "HSE06 single point of a crystal (16 atoms): 14 s on 16 vCPUs (Intel Xeon).", "search of a film's placings with PET-MAD (144 atoms): 64 s on 16 vCPUs (AMD EPYC).", "r²SCAN+rVV10 relaxation of a joined cell (144 atoms): 375 s on 16 vCPUs (Intel Xeon).", "r²SCAN+rVV10 relaxation of a bare slab, 2 runs (96 atoms): 180 to 213 s each on 16 vCPUs (Intel Xeon).", "r²SCAN+rVV10 relaxation of a bare film in the DFT code, 2 runs (48 atoms): 104 to 220 s each on 16 vCPUs (AMD EPYC, Intel Xeon)."]}